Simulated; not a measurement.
{"series": "The residual resistivity of VSi2 (C40) as it loses its order", "what_changes": "the long-range chemical order, and lastly the lattice", "about": "These values are gathered from the members' own records, and the series may have further members that aren't given here. A pair of members is compared in the methods that have both. The methods disagree on it if two put it in opposite orders, each by more than any stated margin, and it's otherwise too close to tell if one is within that margin. Signs are counted likewise. A percentage is null where the mean size is within the margin. Agreement between methods doesn't show that they're right.", "quantities": [{"quantity": "the residual resistivity, in µΩ·cm", "methods_and_checks": [{"for": ["an order of 0.90", "an order of 0.76", "an order of 0.50"], "about": "The Kubo–Greenwood formula on plane-wave DFT in VASP, with our own extrapolation from an added scattering rate η to none, in three random supercells of about 200 sites, with their atoms at rest after relaxations by a learned potential and then PBEsol. The cells' scatter leaves a value unsure by several per cent or more, in all the methods alike, so close members' order is unsure. We didn't calculate whether a crystal would hold so much disorder. We compared about 680 of our results with about 3 defects for each 100 sites, in PBEsol, with the dilute limit by another method and program, which they needn't match exactly. In hosts with ample carriers, about 530 defects with no spin gave a median of 0.99 times that limit, with four fifths between 0.78 and 1.22 times, and all between 0.3 and 2.5. Another 70 weak scatterers, whose limit is under 5 µΩ·cm, gave 0.8 to 2.3 times, and 34 that were run with spin 0.2 to 1.9. In semimetals and other hosts with few carriers, 46 gave 0.1 to 3.3 times. That leaves out the cases that we call unresolved and ten whose guests lay in another place, and no larger amount was compared. The functionals share these errors, so their spread is no bound on them. This method narrowly passed its lab check on crystals. r²SCAN (or PBEsol, for three with moments) was off by a factor of 1.32 on average, where our limit for passing is 1.35, against the measured residual resistivities of 21 crystals with 2 to 26% of vacancies or solutes. It gave 0.6 to 1.3 times the measured value, but 3.5 times for one nitride whose perfect crystal is unstable. It put in the right order all ten pairs that differ only in amount, and whose measured values differ by over 20%. None had interstitials or exchanged atoms, and none was of NiAl, TiN, Ru, Mo, Rh or Ir."}, {"for": ["amorphous"], "about": "The Kubo–Greenwood formula on plane-wave DFT in VASP, with our own extrapolation from an added scattering rate η to none, in three glasses of about 140 atoms that a learned potential quenched, with their atoms at rest after relaxations by a learned potential and then PBEsol. The cells' scatter leaves a value unsure by several per cent or more, in all the methods alike, so close members' order is unsure. We haven't tested the size of the glass's cell, or the speed of its quench. This method missed its lab check on glasses. r²SCAN (or PBEsol, for one with moments) was off by a factor of 1.5 on average, where our limit for passing is 1.35, against the measured resistivities of 14 amorphous alloys of transition metals with Si, Al or N. It was too low for 12 of them, and sevenfold too low for the richest in Si. It also put two of Ti with Si in the wrong order, among three pairs that differ only in composition. All were of two elements, only one had N, and none had Cu, Ru, Rh, Ir, B, C, O or two transition metals."}], "members": [{"member": "an order of 0.90", "note": "The perfect crystal should give zero, but gives 17 µΩ·cm in r²SCAN, 19 µΩ·cm in PBEsol and 19 µΩ·cm in LDA, as the fit can take low transitions between a crystal's own bands for scattering. This value may be too high by about as much. The perfect crystal has few or slow carriers, which so few k-points sample poorly, so with few or weak defects the value may be off severalfold.", "r²SCAN": 152.0, "PBEsol": 148.0, "LDA": 150.0}, {"member": "an order of 0.76", "note": "Its moments began parallel, and its electrons' spins never flip. Unaligned moments or spin–orbit coupling could raise the value. r²SCAN tends to overestimate metals' moments. The perfect crystal should give zero, but gives 19 µΩ·cm in PBEsol and 19 µΩ·cm in LDA, as the fit can take low transitions between a crystal's own bands for scattering. But these cells' spectrum in PBEsol is flat on average up to 0.3 eV, and each method's value is within 10% of what its lowest 0.05 eV gives with no fit, so the fit probably doesn't err so here. The perfect crystal has few or slow carriers, which so few k-points sample poorly, so with few or weak defects the value may be off severalfold.", "PBEsol": 205.0, "r²SCAN": 215.0, "LDA": 206.0}, {"member": "an order of 0.50", "note": "Its moments began parallel, and its electrons' spins never flip. Unaligned moments or spin–orbit coupling could raise the value. r²SCAN tends to overestimate metals' moments. The perfect crystal should give zero, but gives 19 µΩ·cm in PBEsol and 19 µΩ·cm in LDA, as the fit can take low transitions between a crystal's own bands for scattering. But these cells' spectrum in PBEsol is flat on average up to 0.3 eV, and each method's value is within 10% of what its lowest 0.05 eV gives with no fit, so the fit probably doesn't err so here. The perfect crystal has few or slow carriers, which so few k-points sample poorly, so with few or weak defects the value may be off severalfold. In the relaxation up to 18% of a cell's atoms on sites moved by over 0.6 Å, so the lattice has partly rebuilt itself, and the name says only how it began. A cell changed its shape by 4%, which a film's surroundings might not allow.", "PBEsol": 196.0, "r²SCAN": 208.0, "LDA": 195.0}, {"member": "amorphous", "note": "Its moments began parallel, and its electrons' spins never flip. Unaligned moments or spin–orbit coupling could raise the value. r²SCAN tends to overestimate metals' moments. In our lab check, glasses with 65% of Si or more came out too low, by up to sevenfold. A relaxation stopped early, with forces of up to 0.09 eV/Å and pressures of up to 0.2 GPa.", "PBEsol": 198.0, "r²SCAN": 221.0, "LDA": 198.0}], "agreement": {"margin": 2.0, "all methods": {"on_each_member's_sign": {"agree": 4, "disagree": 0}, "on_each_pair's_order": {"agree": 4, "disagree": 1, "too_close_to_tell": 1}}, "PBEsol against r²SCAN": {"on_each_member's_sign": {"agree": 4, "disagree": 0}, "on_each_pair's_order": {"agree": 4, "disagree": 1, "too_close_to_tell": 1}, "mean_difference": -12.2, "mean_absolute_difference_as_percent_of_the_mean_size": 6.2, "mean_absolute_difference_in_changes_between_members_as_percent_of_their_mean_size": 27.6}, "LDA against r²SCAN": {"on_each_member's_sign": {"agree": 4, "disagree": 0}, "on_each_pair's_order": {"agree": 5, "disagree": 1}, "mean_difference": -11.8, "mean_absolute_difference_as_percent_of_the_mean_size": 5.9, "mean_absolute_difference_in_changes_between_members_as_percent_of_their_mean_size": 31.3}}}]}